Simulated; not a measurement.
{"formula": "CsAgCu2S2", "space_group": "C2/m", "property": "electric field gradients and quadrupole couplings", "method": {"name": "r²SCAN+rVV10", "program": "dft", "known_error": "In our tests on 74 crystals, 83 quadrupole couplings of various elements lay typically 10% from the measured ones, and within 25% four times in five, though small ones can be far off."}, "notes": ["The gradients are for atoms at rest. Vzz is the tensor's principal value of largest size. A coupling is the size of eQVzz/h, for the isotope's tabulated quadrupole moment Q (Stone, IAEA, INDC(NDS)-0833, 2021).", "The remaining notes are on the crystal's structure and ground state.", "r²SCAN+rVV10 puts Cu's and Ag's filled d levels too high, so such a compound's gap is typically 0.6 to 1.1 eV too narrow, and can close."], "structure": {"cell": {"a": 9.736, "b": 5.307, "c": 6.346, "beta": 92.19}, "sites": [["Cs", "2a", 0, 0, 0], ["Ag", "2d", 0, 0.5, 0.5], ["Cu", "4f", 0.25, 0.25, 0.5], ["S", "4i", 0.3189, 0, 0.7485]], "relaxed_in": "r²SCAN+rVV10", "starting_structure": "a calculated one from the Open Quantum Materials Database"}, "values": {"sites": {"Cs": {"Vzz_1e21_V_per_m2": 3.66, "asymmetry": 0.46, "isotope": "133Cs", "quadrupole_coupling_size_MHz": 0.303, "highest_NQR_line_MHz": 0.064}, "Ag": {"Vzz_1e21_V_per_m2": -18.8, "asymmetry": 0.04}, "Cu": {"Vzz_1e21_V_per_m2": -8.81, "asymmetry": 0.03, "Vzz_axis": "towards a neighbouring S", "isotope": "63Cu", "quadrupole_coupling_size_MHz": 46.8, "highest_NQR_line_MHz": 23.4}, "S": {"Vzz_1e21_V_per_m2": 3.74, "asymmetry": 0.22, "isotope": "33S", "quadrupole_coupling_size_MHz": 6.28, "highest_NQR_line_MHz": 3.17}}}, "ground_state": {"method": "r²SCAN+rVV10", "program": "dft", "energy_above_hull_meV_per_atom": 42, "magnetic_order": "none"}, "notes_on_the_results": {"notes": ["Among the atoms of Cu, Vzz lies along 2 different directions.", "By Löwdin's projections, Cu's d orbitals hold 9.77 electrons, and dxy + dx²−y² − (dxz + dyz)/2 − dz² is +0.17, with z along the axis of Vzz. These counts move charge from anions to cations, so they compare only between sites with like neighbours, and to about 0.03 electron. A positive imbalance makes Vzz more positive, but uneven p orbitals, which aren't counted, often outweigh it."]}, "run_times": {"this_property": ["r²SCAN+rVV10 single point with electric field gradients (6 atoms, 240 k-points): 17 s on 4 vCPUs (Intel Xeon).", "r²SCAN+rVV10 single point (6 atoms, 240 k-points): 26 s on 4 vCPUs (Intel Xeon).", "Together these used 2.9 vCPU-minutes."]}}